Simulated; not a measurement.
{"formula": "Ca2Ni3Ge2", "space_group": "Pmma", "property": "relaxed structure and formation energy", "method": {"name": "r²SCAN", "program": "dft", "known_error": "On alloys and other crystals with few anions or none in our tests, it missed measured formation enthalpies by 0.05 eV per atom and volumes by 1.5% on average. Its competing phases and elements may have used one too. Put on one zero, their energies agreed within 0.13 meV per atom in nine of ten, but about one magnetic run in fifty ended in another state."}, "notes": ["A learned potential took the relaxation's first steps, and DFT finished it. No distortion of lower symmetry was looked for, except any that an order of spins or orbitals brings, so the crystal may be unstable against one.", "The hull is built from a list of measured and predicted phases of these elements, in the same method. Most of those were relaxed by a learned potential and then loosely by DFT, which in a few left the potential's cell as it was.", "In our tests the cohesive energies of 22 transition metals missed by 0.4 eV per atom on average, and a compound carries its elements' errors in proportion.", "The states at the Fermi level are averaged over about 0.1 eV.", "A label such as Ca1 counts that element's sites, in the structure's order.", "The formation energy is relative to fcc Ca, ferromagnetic fcc Ni and diamond Ge.", "Our list of phases has no other structure of this formula, so none was compared."], "structure": {"cell": {"a": 8.975, "b": 3.975, "c": 6.99}, "sites": [["Ca", "2a", 0, 0, 0], ["Ca", "2f", 0.25, 0.5, 0.3304], ["Ni", "2e", 0.25, 0, 0.6828], ["Ni", "4j", 0.0744, 0.5, 0.6525], ["Ge", "2c", 0, 0, 0.5], ["Ge", "2f", 0.25, 0.5, 0.8961]], "relaxed_in": "r²SCAN", "before_relaxation": {"source": "a calculated one from the Materials Project", "space_group": "Pmma", "cell": {"a": 9.043, "b": 3.993, "c": 7.029}, "sites": [["Ca", "2a", 0, 0, 0], ["Ca", "2f", 0.25, 0.5, 0.3305], ["Ni", "2e", 0.25, 0, 0.6847], ["Ni", "4j", 0.0732, 0.5, 0.6534], ["Ge", "2c", 0, 0, 0.5], ["Ge", "2f", 0.25, 0.5, 0.8996]]}}, "values": {"formation_energy_eV_per_atom": -0.512, "energy_above_hull_meV_per_atom": 0, "cohesive_energy_eV_per_atom": 4.21, "band_gap_eV": 0.0, "states_at_fermi_level_per_eV_per_atom": 0.56, "unenhanced_sommerfeld_coefficient_mJ_per_K2_per_mol_of_atoms": 1.31, "density_g_per_cm3": 5.35, "volume_Å3_per_atom": 17.81, "magnetic_order": "none", "dimensions_of_bonding": 3, "is_polar": false, "nearest_neighbours_Å": {"Ni–Ge": 2.32, "Ca–Ni": 2.75, "Ca–Ge": 3.04}, "neighbours": {"Ca1": "6 Ge (4 at 3.08 and 2 at 3.49 Å), 6 Ni (2 at 3.15 and 4 at 3.21 Å) and 4 Ca at 3.78 Å", "Ca2": "6 Ni (2 at 2.75, 2 at 2.91 and 2 at 3.17 Å), 5 Ge (1 at 3.04 and 4 at 3.22 Å) and 4 Ca at 3.78 Å", "Ni1": "4 Ge (2 at 2.48 and 2 at 2.58 Å), 4 Ni at 2.55 Å and 4 Ca (2 at 3.15 and 2 at 3.17 Å)", "Ni2": "3 Ge (1 at 2.32 and 2 at 2.35 Å), 3 Ni (1 at 2.52 and 2 at 2.55 Å) and 4 Ca (1 at 2.75, 1 at 2.91 and 2 at 3.21 Å) [1 more Ni at 3.15 Å]", "Ge1": "6 Ni (4 at 2.35 and 2 at 2.58 Å) and 6 Ca (4 at 3.22 and 2 at 3.49 Å)", "Ge2": "4 Ni (2 at 2.32 and 2 at 2.48 Å) and 5 Ca (1 at 3.04 and 4 at 3.08 Å)"}, "shortest_distances_of_other_pairs_Å": {"Ge–Ge": 3.98}, "lowest_mixture_of_other_formulas": [{"formula": "CaNi2Ge", "space_group": "P6_3/mmc", "share_of_atoms": 0.571, "formation_energy_eV_per_atom": -0.449, "structure_is_by_analogy": true}, {"formula": "CaNiGe", "space_group": "P2_1/c", "share_of_atoms": 0.429, "formation_energy_eV_per_atom": -0.585, "structure_is_from": "Alexandria"}], "energy_above_that_mixture_meV_per_atom": -5}, "notes_on_the_results": {"notes": ["The relaxed crystal is itself among the listed phases, one from the Materials Project, and the Materials Project or the COD lists a sample in its space group.", "No lower state came from starting with parallel or opposed spins."]}, "run_times": {"relaxation_and_ground_state": ["r²SCAN single point, 12 runs: from 10 s (14 atoms, 144 k-points, light settings) to 2.6 min (28 atoms, 72 k-points, spin-polarised, light settings) on 4 vCPUs, summing to 11 min.", "r²SCAN single point (28 atoms, 72 k-points, spin-polarised, light settings): 15 s on 16 vCPUs (AMD EPYC 9R45).", "r²SCAN relaxation (14 atoms, 144 k-points, 5 steps): 43 s on 4 vCPUs (Intel Xeon 6975P-C).", "r²SCAN single point with band energies (14 atoms, 168 k-points, bands at 186 k-points): 48 s on 4 vCPUs (Intel Xeon Platinum 8488C).", "Together these used 55 vCPU-minutes."]}}